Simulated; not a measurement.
{"step": "AlH2(N(CH3)3)* → AlH(N(CH3)3)* + H*", "face": "Ru(0001)", "about": "Part of a network of reactions for the thermal atomic layer deposition of Ru on itself. The slab was cut from the crystal at rev-vdW-DF2's lattice (a = 2.711, c = 4.276 Å), and is 6.4 Å thick, with its lowest 50% of atoms held. In rev-vdW-DF2's tests of this slab with Cl, CO and an adatom, a finer k-mesh than the energies' moved an energy of adsorption by up to 0.01 eV (0.5%), a wider cell (where the site was the same) by 0.01 eV (0.6%), and more held layers by 0.07 eV (3.3%), where the percentages are of those energies' mean size.", "method": "Plane-wave PAW DFT in our DFT code. rev-vdW-DF2 made the structures and vibrations, from starts that learned potentials proposed, and r²SCAN+rVV10, optB88-vdW and RPBE are single points on those structures. optB88-vdW is close kin to rev-vdW-DF2, so their agreement shows little, and RPBE has no dispersion, so it binds large fragments too weakly. A star marks what is adsorbed. Each fragment is alone in its cell on a clean face, where a film that grows is crowded and rough. Energies are electronic, with no zero-point energy unless they say so. The slab is Ru64, with its lowest 32 atoms held, in a cell of 1.02 nm² by 25 Å, with a dipole correction. Its k-mesh is 2×2 shifted for structures and 3×3 shifted for energies, which are extrapolated from a Gaussian smearing of 0.2 eV. Each energy had a search for lower electronic states. rev-vdW-DF2's also tested for a magnet, and the other methods have spin only where it found one. Wavenumbers are with the slab held still, so by the reduced mass the stretch of a bond to one of its atoms is too low, by up to about half where that atom is much the lighter. Reactants and products are each at their lowest found, and apart, from runs that aren't among those timed here. Atoms count as bonded within 1.22 times the sum of their covalent radii plus 0.1 Å, and hollows of different stacking aren't told apart.", "search": "The learned potential PET-MAD began 18 scans and 40 guesses with the bonds half made, and refined the lowest, which it also tried at 24 other places. Another learned potential climbed from 32 copies of the lowest tops. DFT tried 2 of the lowest paths, and a lower one may exist. Moves between sites and conformers are taken to be faster than the step. One calculator jumped between all these structures, which is the likely cause of any warning on its trajectory's energy.", "known_errors": ["Against 15 barriers of small molecules on Ru, Rh, Ir and NiAl, derived from measurements (three are those of functionals that match molecular beams, one of them RPBE), the mean absolute error was 0.41 eV (46% of the mean size) in rev-vdW-DF2, 0.50 (55%) in r²SCAN+rVV10, 0.35 (39%) in optB88-vdW and 0.16 (18%) in RPBE. On average rev-vdW-DF2 put the 7 from the gas 0.56 eV (77%) too low, the 5 splittings on the surface 0.29 eV (31%) too low and the 3 recombinations 0.28 eV (22%) too high. In rev-vdW-DF2, 29 differences between them of over 0.2 eV (0.87 on average) were 58% off, and 86% had the right sign. So rev-vdW-DF2 missed our pass mark (0.2 eV and 25%, with differences under 50% off and 85% right in sign). RPBE met it. Trends between faces are barely tested. No measured case had a halogen, a precursor or a large ligand, or was on Mo or a silicide.", "In all 26 whole reactions that were checked against tabulated enthalpies (of metal halides, carbonyls and RuO₄), all four methods put the way from the gaseous precursor to the film too far uphill, by a mean 1.6 to 1.9 eV a molecule (47% to 57% of the mean size). Their spread doesn't show this error, and how it's shared among the steps is unknown.", "A random 162 steps were searched again on PET-MAD alone, about three times as hard and from another seed. In rev-vdW-DF2 its top was over 0.1 eV lower (about 14% of a typical barrier) in 24, and that much higher in 11. Only 10 of the lower ones were converged saddles that lead to the products, and those were at most 0.5 eV lower.", "As a test of the program alone, VASP made r²SCAN+rVV10 single points on the same structures for 1099 steps of smaller fragments without spin. Its barriers differed from our DFT code's by a mean 0.004 eV (0.6% of their mean size), and by at most 0.03."], "outcome": "The top is a saddle that was converged on DFT's forces, with a negative curvature along its mode. DFT relaxations from its two sides gave the structures before and after it. Those could stop at 0.05 eV/Å, so either may be a shelf and no true minimum.", "top_above_the_reactants_eV": {"rev-vdW-DF2": 0.1, "r²SCAN+rVV10": 0.12, "optB88-vdW": 0.13, "RPBE": 0.11, "range": "0.03 eV, 26% of their mean size (0.03 eV without RPBE)"}, "reaction_energy_eV": {"rev-vdW-DF2": -0.03, "r²SCAN+rVV10": -0.01, "optB88-vdW": 0.01, "RPBE": -0.03, "range": "0.04 eV, of values near zero (0.04 eV without RPBE)", "signs": "too near zero to tell"}, "rates": {"about": "By transition-state theory, at kT/h over the highest in free energy of the top and the two sides, with no tunnelling, diffusion or count of equivalent paths. Where two fragments meet, a constant is per site, and is to be multiplied by both coverages. The adsorbate's atoms vibrate harmonically on a rigid slab, with imaginary modes and those under 50 cm⁻¹ raised to that, which understates the entropy of what is loosely bound.", "°C": [200, 300, 400], "forward": {"rev-vdW-DF2_zero_point_change_to_the_top_eV": -0.06, "rev-vdW-DF2_prefactor_over_the_top_at_300_°C_per_s": "2.1e+13", "log10_rate_constant_per_s": {"rev-vdW-DF2": [12.8, 13.0, 13.1], "r²SCAN+rVV10": [12.7, 12.8, 13.0], "optB88-vdW": [12.6, 12.8, 12.9], "RPBE": [12.7, 12.9, 13.0], "range": [0.2, 0.2, 0.2], "range_without_RPBE": [0.2, 0.2, 0.2]}}, "backward": {"rev-vdW-DF2_zero_point_change_to_the_top_eV": -0.04, "rev-vdW-DF2_prefactor_over_the_top_at_300_°C_per_s": "1.6e+13", "log10_rate_constant_per_s": {"rev-vdW-DF2": [12.2, 12.4, 12.6], "r²SCAN+rVV10": [12.2, 12.5, 12.6], "optB88-vdW": [12.3, 12.6, 12.7], "RPBE": [12.0, 12.3, 12.5], "range": [0.3, 0.3, 0.2], "range_without_RPBE": [0.1, 0.2, 0.1]}}}, "in_rev-vdW-DF2": {"apart": {"AlH2(N(CH3)3)*": "Al to 3 Ru; H to 1 Ru (×2)", "AlH(N(CH3)3)*": "Al to 3 Ru; H to 1 Ru", "H*": "H to 3 Ru"}, "along_the_path": {"before": {"eV_against_the_top_on_the_structures_mesh": -0.11, "parting_Al1–H16_Å": 1.87, "bonded": "Al to 3 Ru; H to 1 Ru (×2)"}, "top": {"eV_against_the_top_on_the_structures_mesh": 0.0, "parting_Al1–H16_Å": 2.55, "bonded": "Al to 3 Ru; H to 1 Ru (×2)"}, "after": {"eV_against_the_top_on_the_structures_mesh": -0.1, "parting_Al1–H16_Å": 3.22, "bonded": "Al to 3 Ru; H to 1 Ru; H to 3 Ru"}}, "at_the_top": {"bonds_to_the_slab_Å": {"Al1–Ru(s)": [2.43, 2.43, 2.45], "H15–Ru(s)": [1.71], "H16–Ru(s)": [1.68]}, "own_bonds_Å": {"Al1–N6": 2.0, "C2–N6": 1.49, "N6–C7": 1.49, "N6–C11": 1.49, "Al1–H15": 1.88}, "bader_charge_e": 1.16, "bader_charges_e": {"Al1": 1.87, "C2": 0.28, "N6": -1.16, "C7": 0.28, "C11": 0.27}, "work_function_eV": {"clean": 5.3, "with_it": 3.0}, "d_band_centre_of_the_bonded_atoms_when_clean_eV": -1.46, "largest_move_of_a_slab_atom_Å": 0.13, "wavenumbers_cm-1": "429i 45 51 63 146 151 157 163 231 247 263 280 282 405 406 408 410 546 794 813 975 979 1037 1084 1084 1224 1226 1227 1394 1394 1425 1433 1434 1434 1452 1454 1464 1600 1700 2928 2930 2935 3014 3015 3016 3039 3040 3044", "structure_Å": "Al1 0.00 0.00 1.82; C2 -0.07 -1.17 4.42; H3 0.85 -1.70 4.14; H4 -0.15 -1.08 5.52; H5 -0.94 -1.72 4.03; N6 -0.06 0.19 3.81; C7 1.13 0.95 4.27; H8 1.10 1.07 5.37; H9 1.14 1.94 3.79; H10 2.04 0.41 3.99; C11 -1.31 0.93 4.16; H12 -1.29 1.92 3.68; H13 -1.37 1.04 5.26; H14 -2.17 0.37 3.79; H15 1.67 -0.87 1.76; H16 0.26 2.51 1.49; Ru(s) -1.40 -0.85 0.02; Ru(s) 1.48 -0.83 0.06; Ru(s) 0.05 1.67 0.05"}}, "run_times": ["a search for a fragment's poses with the learned potential PET-MAD (80 atoms): 506 s on 16 vCPUs (AMD EPYC).", "a search for a step's saddles with the learned potential PET-MAD (80 atoms): 603 s on 16 vCPUs (AMD EPYC).", "rev-vdW-DF2 search for a saddle and its ends in our DFT code, with the learned potential PET-MAD choosing the steps (80 atoms): 1,197 s on 16 vCPUs (Intel Xeon).", "rev-vdW-DF2 relaxation of a slab in our DFT code (64 atoms): 29 s on 16 vCPUs (AMD EPYC).", "rev-vdW-DF2 single point on a slab in our DFT code, with a search for lower electronic states, 3 runs (64 to 80 atoms): 18 to 448 s each on 16 vCPUs (AMD EPYC, Intel Xeon).", "r²SCAN+rVV10 single point on a slab in our DFT code, with a search for lower electronic states, 2 runs (64 to 80 atoms): 115 to 386 s each on 16 vCPUs (AMD EPYC, Intel Xeon).", "optB88-vdW single point on a slab in our DFT code, with a search for lower electronic states, 2 runs (64 to 80 atoms): 35 to 250 s each on 16 vCPUs (AMD EPYC, Intel Xeon).", "RPBE single point on a slab in our DFT code, with a search for lower electronic states, 2 runs (64 to 80 atoms): 31 to 40 s each on 16 vCPUs (AMD EPYC).", "searches for saddles and their ends with a learned potential, and not DFT (80 atoms): 24 s on one shared H100.", "rev-vdW-DF2 force constants of an adsorbate by finite differences in our DFT code, 3 runs (80 atoms): 741 to 1,062 s each on 16 vCPUs (AMD EPYC, Intel Xeon)."]}